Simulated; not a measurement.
{"formula": "MgGa2TeSe6", "space_group": "C2/c", "property": "refractive index and optical absorption", "method": {"name": "r²SCAN+rVV10 by independent particles, moved to HSE06's gap, without excitons, local fields, phonons or spin–orbit coupling", "program": "dft", "known_error": "In our tests on 54 crystals with direct gaps over 1.2 eV, it missed the refractive index measured below the gap by 3% on average, while Abbe numbers were about a quarter too high, and absorption near the edge was often only half the measured."}, "notes": ["Local fields, which are strong in a molecule or a molecular ion, would lower the index most along its bonds, and can halve the birefringence. If p, d or f levels of Te form a band edge, spin–orbit coupling mixes them, which can brighten a weak or forbidden transition, though not one that parity forbids, and can shrink the spread between polarisations.", "The onsets share the error of HSE06's gap. In our tests on 150 semiconductors to which it gave 1 to 4 eV, HSE06 missed the measured gap by 0.3 eV on average, and was up to about 1 eV too narrow in ionic ones.", "Coordinates of k are in the reciprocal axes of the conventional cell.", "The remaining notes are on the crystal's structure and ground state.", "Without spin–orbit coupling, a narrow gap in r²SCAN+rVV10 of a compound of Sb, Te, Hg or Tl can be too wide as well as too narrow."], "caution": "Some of these results are doubtful; see the notes after them.", "values": {"refractive_index_at_long_wavelengths": 3.21, "electronic_permittivity": 10.3, "refractive_index_at_589_nm": 3.87, "refractive_index_at_589_nm_by_polarisation": {"at 28° from a": 3.71, "along b": 3.75, "at 13° from c": 4.16}, "birefringence_at_long_wavelengths": 0.147, "birefringence_at_589_nm": 0.449, "abbe_number": null, "onset_of_direct_absorption_at_1_per_μm_eV": 1.59, "onset_above_band_gap_eV": 0.13, "onset_of_direct_absorption_at_10_per_μm_eV": 1.9, "direct_absorption_at_589_nm_per_μm": 12, "efficiency_of_an_ideal_solar_cell_0.5_μm_thick_by_direct_absorption_percent": 27.4}, "structure": {"cell": {"a": 13.027, "b": 11.183, "c": 7.073, "beta": 104.98}, "sites": [["Mg", "4e", 0, 0.1032, 0.25], ["Ga", "8f", 0.195, 0.4082, 0.2412], ["Te", "4e", 0, 0.7384, 0.25], ["Se", "8f", 0.1077, 0.0891, 0.6351], ["Se", "8f", 0.131, 0.4287, 0.5275], ["Se", "8f", 0.1425, 0.2151, 0.1125]], "relaxed_in": "r²SCAN+rVV10", "starting_structure": "a calculated one from the Alexandria database"}, "ground_state": {"method": "r²SCAN+rVV10", "program": "dft", "energy_above_hull_meV_per_atom": 79, "magnetic_order": "none"}, "notes_on_the_results": {"notes": ["Every transition is moved up by 0.45 eV, which makes the least direct gap 1.57 eV, as in HSE06. The band gap in HSE06 is 1.46 eV, and without phonons nothing is absorbed between the two.", "The transition across r²SCAN+rVV10's least direct gap, at a point near k = (0.03, 0.47, 0.18), is weak: its Kane energy 2|p|²/m is 0.54 eV, as a mean over polarisations. The first transition at that point whose mean Kane energy is 1 eV or more lies 1.21 eV higher.", "Some polarisation reaches 1 per μm at 1.57 eV, and at 1.71 eV all of them do, a spread of 0.13 eV. The first polarisation lies at 41° from a and the last along b, 90° apart.", "Up to 9 eV, the mean ε₂, smoothed by 0.1 eV, has peaks of 17 at 2.9 eV and 7.6 at 6.8 eV.", "Light of 589 nm lies above the direct gap, so the index there is the real part of a complex one, which we haven't tested and which can change fast with the wavelength. The mean index rises by 0.2427 from 656 to 486 nm, for an Abbe number of 11.9, which doesn't count, since the crystal absorbs at or near those wavelengths.", "Sunlight (AM1.5G) offers 30.4 mA/cm² above the band gap of 1.46 eV, of which a film 500 nm thick on a mirror, with no reflection at its front, absorbs 25.7 by direct transitions. With only the radiative loss of a perfect absorber with that gap, a film's efficiency would be 27.4%.", "Spin–orbit coupling, which is left out, narrows the least direct gap by 0.05 eV, and may move the onsets by as much."]}, "run_times": {"this_property": ["HSE06 single point with band energies (20 atoms, 32 k-points, bands at 8 k-points): 64 s on 32 vCPUs (Intel Xeon).", "r²SCAN+rVV10 single point with independent-particle optics (20 atoms, 40 k-points, 20-point k-mesh for the optics, 239 bands, k·p interpolation between the k-points): 28 s on 16 vCPUs (AMD EPYC).", "r²SCAN+rVV10 single point with independent-particle optics (20 atoms, 40 k-points, 1 k-point for the optics, 30 empty bands): 21 s on 16 vCPUs (AMD EPYC).", "Together these used 47 vCPU-minutes."]}}